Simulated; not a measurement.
{"formula": "Y3Pd3Ga8", "space_group": "C2/m", "property": "orbital make-up of the electronic states", "method": {"name": "r²SCAN, with Löwdin's projections of the states", "program": "our DFT code", "known_error": "In our tests on 61 crystals, our DFT code and VASP agreed within 0.05 eV on a centre and 1 point on a share nine times in ten, but another choice of orbitals often changes a share by 10 to 60% of itself, and typically moves a centre by 0.1 eV, or by 0.3 for an early metal's d and 0.7 for a metal's p."}, "notes": ["Our DFT code projects the states on free atoms' orbitals, made orthogonal by Löwdin's method, and our own script averages over energy, so counts and shares are approximate.", "A shell's centre is the mean energy of the middle 80% of its filled states, over all its element's atoms, and its marks are the means around their 10% and 90% points. Its count includes its share of the bonds, so a formally empty shell has one too.", "Energies are from the Fermi level, and states are counted down to −12 eV, or −17 for Y 4d, Ga 4s and Ga 4p. A shell may have gaps between its marks, so its centre is a mean and needn't be a level. Weight in a distant band can pull a mark far out, and the centre too.", "Densities of states are of both spins, and are converged to about 5%, except beside narrow peaks and in dips. Those at the Fermi level are averaged over about 0.1 eV, so beside a steep edge they take in its tail.", "The rest of the states lies in shells that aren't named, such as most elements' outer s, or in no orbital, as between the atoms. Most metals' empty p shells aren't projected on, so their neighbours' counts and shares take in part of that weight.", "The d shell of Y is wide enough to take in part of the neighbours' states, so its weight in the filled states and at the Fermi level can be too high."], "structure": {"cell": {"a": 15.606, "b": 4.283, "c": 9.379, "beta": 126.1}, "sites": [["Y", "2a", 0, 0, 0], ["Y", "4i", 0.294, 0, 0.2938], ["Pd", "2c", 0, 0, 0.5], ["Pd", "4i", 0.3513, 0, 0.9912], ["Ga", "4i", 0.1413, 0, 0.428], ["Ga", "4i", 0.1481, 0, 0.8668], ["Ga", "4i", 0.3447, 0, 0.7165], ["Ga", "4i", 0.4985, 0, 0.3208]], "relaxed_in": "r²SCAN", "starting_structure": "a calculated one from the Alexandria database"}, "values": {"filled_shells": {"Y 4d": {"electrons_per_atom": 2.1, "centre_eV": -2.71, "lower_mark_eV": -7.1, "upper_mark_eV": -0.4}, "Pd 4d": {"electrons_per_atom": 9.2, "centre_eV": -3.7, "lower_mark_eV": -5.1, "upper_mark_eV": -2.3}, "Ga 4s": {"electrons_per_atom": 1.0, "centre_eV": -6.82, "lower_mark_eV": -9.9, "upper_mark_eV": -2.2}, "Ga 4p": {"electrons_per_atom": 2.2, "centre_eV": -3.45, "lower_mark_eV": -8.0, "upper_mark_eV": -0.7}}, "states_at_the_fermi_level_per_eV_per_atom": 0.32, "mean_states_per_eV_per_atom_in_ranges_from_the_fermi_level": {"−1.5 to 0 eV": 0.4, "−0.3 to 0 eV": 0.35, "0 to 0.3 eV": 0.33, "0 to 1.5 eV": 0.38}, "shares_at_the_fermi_level_percent": {"Ga 4p": 40, "Y 4d": 35, "Pd 4d": 13, "Ga 4s": 7, "the rest": 5}, "states_at_the_fermi_level_per_eV_per_atom_of_its_element": {"Y 4d": 0.52, "Pd 4d": 0.19, "Ga 4s": 0.037, "Ga 4p": 0.22}}, "ground_state": {"method": "r²SCAN", "program": "our DFT code", "energy_above_hull_meV_per_atom": 32, "magnetic_order": "none"}, "notes_on_the_results": {"notes": ["Within 1.5 eV of the Fermi level the density of states, per eV and atom and averaged over about 0.1 eV, is highest (0.49) at +0.70 eV. Within 1.5 eV of the Fermi level it is lowest (0.31) at +0.30 eV.", "The remaining notes are on the crystal's structure and ground state.", "Another structure of this formula, one from Alexandria in space group Immm, lies 32 meV per atom below the crystal."]}, "run_times": {"this_property": ["Our DFT code, r²SCAN single point with density of states (14 atoms, 9×9×9 k-mesh, 17×17×17 k-mesh for the density of states): 4.9 min on 16 vCPUs (Intel Xeon)."]}}